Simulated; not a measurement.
{"formula": "CoRuIr3", "space_group": "C2/m", "property": "magnetic ground state among collinear orders", "method": {"name": "r²SCAN", "program": "dft", "known_error": "On metals of V to Ni other than oxides and halides in our tests, it told rightly whether a magnet has a net moment or is an antiferromagnet in 82 of 96, made strong magnets' net moments 14% too large on average, and gave moments to 13 of 22 that have no magnetic order. Its competing phases and elements may have used any of our builds. Put on one zero, their energies agreed within 0.13 meV per atom in nine of ten, but about one magnetic run in fifty ended in another state."}, "notes": ["The moments are spins alone, and a site's is that within a sphere whose radius is about 0.4 of its atom's shortest bond.", "A label such as Ir2 counts that element's sites, in the structure's order.", "The values with spin–orbit coupling rest on a further run, with no atom moved and the spins started along c. All the others leave it out.", "Moments that are too large can reverse the polarisation's sign, as they do in iron.", "r²SCAN puts the magnetic metals Cr, Fe and Co too low in energy beside many of their compounds, so one that has been made can seem unstable, most of all where that element is among its competing phases.", "In our tests r²SCAN made most magnetic metals' net moments too large, a few by over half. A weak moment can be several times too large, and even a large one may not be real."], "caution": "Some of these results are doubtful; see the notes after them.", "values": {"magnetic_order": "ferromagnetic", "kind_of_order_is_decided_in_this_method": true, "net_moment_μB_per_formula_unit": 2.39, "magnetisation_T": 0.41, "site_moments_μB": {"Co": 2.07, "Ru": -0.1, "Ir2": 0.22, "Ir3": 0.31}, "spin_polarisation_at_fermi_level_percent": -5, "with_spin_orbit": {"sizes_of_spin_moments_μB": {"Co": 2.05, "Ir": {"from": 0.02, "to": 0.29}}, "net_spin_moment_μB_per_formula_unit": 2.36}, "without_it_on_the_same_k_points": {"sizes_of_spin_moments_μB": {"Co": 2.07, "Ir": {"from": 0.02, "to": 0.3}}, "net_spin_moment_μB_per_formula_unit": 2.4}, "list_of_orders": [{"order": "parallel spins", "energy_meV_per_magnetic_atom": 0}, {"order": "spins opposed in none of the Co–Co pairs at 2.61 Å, none at 2.70 Å and all at 10.12 Å", "energy_meV_per_magnetic_atom": 12.9}, {"order": "spins opposed in none of the Co–Co pairs at 2.61 Å, 1/3 at 2.70 Å and all at 10.12 Å", "energy_meV_per_magnetic_atom": 57}, {"order": "spins opposed in none of the Co–Co pairs at 2.61 Å, 1/3 at 2.70 Å and none at 10.12 Å", "energy_meV_per_magnetic_atom": 62}, {"order": "spins opposed in all of the Co–Co pairs at 2.61 Å, none at 2.70 Å and none at 10.12 Å", "energy_meV_per_magnetic_atom": 151}]}, "structure": {"cell": {"a": 9.774, "b": 2.705, "c": 10.23, "beta": 93.45}, "sites": [["Co", "4i", 0.1361, 0, 0.4853], ["Ru", "4i", 0.3329, 0, 0.0836], ["Ir", "4i", 0.0676, 0, 0.1177], ["Ir", "4i", 0.2649, 0, 0.7106], ["Ir", "4i", 0.4681, 0, 0.3261]], "relaxed_in": "r²SCAN", "starting_structure": "a calculated one from the Alexandria database"}, "ground_state": {"method": "r²SCAN", "program": "dft", "energy_above_hull_meV_per_atom": 36}, "notes_on_the_results": {"notes": ["By their coarse meshes of k-points, the list's energies can be several meV off.", "The polarisation is averaged over about 0.1 eV, and is negative since it favours the minority spin.", "This is the lowest state found from 15 collinear starts. The list's distances and energies, per Co, are from rougher runs with fewer k-points, on the structure relaxed from parallel spins. With the two compared states relaxed and with the full k-points, the best other state lies 11.2 meV per Co higher. The list leaves out further states, from +111 up."]}}